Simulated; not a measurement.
{"material": "amorphous Ta₅₀Y₅₀", "nominal_atomic_percent": {"Ta": 50.0, "Y": 50.0}, "how_its_cells_were_made": "The learned potential PET-MAD-S 1.6 cooled 6 melts of about 100 atoms (starting temperature 2200 to 2400 K) at 17 to 19 K/ps, with its pressure corrected to DFT's, to 45% of their starting temperature, and then to 300 K in a few ps. VASP, in r²SCAN at one k-point, without spin, then relaxed each glass's atoms and volume at 0 K. So fast a quench leaves more disorder than a real glass has, and the composition may really crystallise or unmix.", "cell": "Number 1 of 6. One cell's values scatter about the glass's.", "atoms_in_the_cell": {"Ta": 50, "Y": 50}, "structure": {"method": "A learned potential's quench, relaxed in r²SCAN by VASP.", "cubic_cell_side_angstrom": 13.672, "positions_angstrom": {"Ta": [[5.42, 1.97, 8.39], [13.26, 6.26, 4.27], [13.53, 9.84, 10.91], [10.7, 10.95, 10.83], [0.3, 7.82, 8.77], [5.2, 11.44, 4.32], [8.61, 12.87, 10.57], [1.85, 7.91, 4.41], [8.37, 0.1, 1.8], [13.39, 8.39, 6.16], [0.87, 12.51, 11.3], [8.18, 2.62, 3.92], [7.37, 1.46, 6.22], [10.57, 12.22, 2.2], [6.44, 0.3, 3.85], [12.97, 3.72, 5.02], [1.02, 5.79, 6.56], [1.96, 7.85, 11.17], [0.91, 1.63, 10.35], [5.72, 11.58, 10.77], [5.75, 12.24, 1.71], [3.66, 7.63, 13.45], [2.89, 10.49, 11.98], [4.16, 7.11, 2.69], [6.17, 9.34, 2.53], [2.66, 8.28, 7.07], [4.12, 5.65, 11.55], [3.83, 6.17, 5.97], [2.35, 4.99, 4.07], [9.87, 12.38, 13.07], [2.74, 6.27, 8.99], [7.29, 9.64, 5.21], [8.08, 10.69, 0.78], [6.65, 13.34, 8.61], [5.43, 10.27, 13.32], [9.46, 0.14, 4.42], [1.97, 4.01, 11.09], [7.46, 12.33, 6.03], [0.22, 5.11, 9.3], [4.27, 12.93, 12.95], [10.36, 2.57, 5.57], [4.47, 8.8, 4.86], [1.62, 6.51, 1.99], [1.59, 5.79, 13.1], [7.96, 10.3, 11.6], [6.12, 0.82, 11.17], [8.05, 11.48, 3.41], [1.72, 12.08, 0.15], [7.1, 12.82, 13.02], [4.31, 2.77, 10.93]], "Y": [[8.11, 7.06, 10.25], [4.28, 0.15, 6.2], [6.69, 7.34, 0.04], [3.54, 13.49, 9.82], [9.94, 8.08, 6.06], [2.17, 1.55, 13.09], [2.21, 10.37, 9.11], [0.12, 12.29, 2.83], [12.82, 3.4, 12.29], [12.7, 9.11, 3.23], [12.45, 0.46, 5.21], [12.65, 6.87, 11.69], [11.74, 0.23, 10.52], [5.87, 1.67, 0.81], [7.79, 4.38, 1.66], [8.38, 2.24, 9.33], [6.91, 4.18, 11.86], [12.55, 10.95, 8.16], [10.0, 13.6, 7.6], [2.55, 3.24, 7.94], [8.22, 4.52, 6.75], [3.15, 10.15, 2.14], [6.73, 6.53, 4.2], [9.85, 5.17, 13.1], [10.97, 2.2, 2.43], [4.03, 4.55, 0.95], [12.17, 6.27, 1.32], [6.21, 7.72, 7.34], [12.31, 10.82, 0.06], [9.2, 1.73, 12.82], [12.6, 2.64, 7.99], [1.76, 2.0, 4.8], [10.55, 4.65, 9.96], [10.69, 11.08, 5.18], [5.54, 4.87, 8.78], [0.53, 3.56, 1.99], [8.42, 10.5, 8.45], [12.75, 0.27, 0.15], [10.99, 8.34, 9.34], [10.26, 5.15, 3.94], [5.15, 3.36, 4.78], [3.21, 0.12, 2.49], [0.86, 13.65, 7.94], [11.71, 5.67, 7.06], [1.88, 10.98, 5.55], [9.3, 8.53, 2.65], [0.86, 8.81, 0.19], [4.96, 8.46, 10.53], [5.04, 10.81, 7.45], [10.0, 8.61, 12.88]]}}, "density": {"method": "The volume that VASP's r²SCAN gave after the learned potential's quench.", "known_error": "Against 31 measured amorphous metals it was 3% high on average, and its root-mean-square error in a change was 9%.", "g_per_cm3": 8.77}, "resistivity": {"method": "Calculated by the Kubo–Greenwood formula, in r²SCAN without spin, by our plane-wave PAW DFT code, at 500 eV on a shifted 3×3×3 mesh. The formula's delta function is broadened to a half-width of 0.1 eV at 1/e of its height. The conductivity is averaged over the axes. The structure is VASP's relaxed one, with no thermal motion, so the temperature enters only by the Fermi function. Spin–orbit coupling, localisation beyond the cell, and a real sample's impurities, voids and surfaces are left out.", "known_error": "It narrowly missed our bar on 93 measured amorphous metals with under 40% of Mn, Fe and Co. It was about 10% low on average, and the root-mean-square error of the logarithm was 26% (32% among films), against 53% for one constant. By a split made afterwards, the 71 that are based on transition metals give 21% against 28%, with 83% of clearly different pairs in the right order, where our bar is 85%. All ten that measure over 300 µΩ cm came out at 0.4 to 0.7 of that. Only one of the 93 held nitrogen, and none was a boride or phosphide of an early transition metal.", "cautions": ["Some of these results are doubtful; see the notes after them."], "at_300_k_microohm_cm": 193.0, "at_other_broadenings_microohm_cm": {"0.05 eV": 201.0, "0.2 eV": 187.0, "0.4 eV": 177.0}, "notes_on_the_results": {"cautions": ["In this cell, the program found no broadening at which the conductivity is level at 300 K.", "Among the checked alloys that were calculated at 100 to 200 µΩ cm, one constant did as well as this method (22%), so a small difference from another such alloy may not be real."]}}, "density_of_states": {"method": "Our sums over the same levels, in r²SCAN without spin, by our plane-wave PAW DFT code, each broadened by exp(−x²/s²) with s = 0.15 eV, and counting both spins.", "known_error": "It wasn't checked against measurements. A measured Sommerfeld coefficient is larger than the bare one, by the electrons' coupling to vibrations and spins.", "at_the_fermi_level_per_ev_and_atom": 1.1}, "run_times": ["r²SCAN ground state and Kubo–Greenwood sums in our DFT code (100 atoms): 520 s on 16 vCPUs (AMD EPYC)."]}